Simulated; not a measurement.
{"formula": "MgNi6Si6", "space_group": "P6/mmm", "property": "phonon-limited electrical resistivity", "method": {"name": "An attempt at harmonic phonons and their coupling to the electrons by linear response in r²SCAN, without spin–orbit coupling", "program": "dft", "known_error": "In our tests, several metals that have been made had an imaginary phonon in PBEsol, and of the 48 that didn't, three had one in r²SCAN."}, "values": {"resistivity_300K_microohm_cm": null}, "structure": {"cell": {"a": 4.856, "c": 7.593}, "sites": [["Mg", "1a", 0, 0, 0], ["Ni", "6i", 0.5, 0, 0.2505], ["Si", "2c", "1/3", "2/3", 0], ["Si", "2d", "1/3", "2/3", 0.5], ["Si", "2e", 0, 0, 0.3462]], "relaxed_in": "r²SCAN", "starting_structure": "a calculated one from the Materials Project"}, "ground_state": {"method": "r²SCAN", "program": "dft", "energy_above_hull_meV_per_atom": 65, "magnetic_order": "none"}, "notes_on_the_results": {"notes": ["No value is given. In r²SCAN it has an imaginary harmonic phonon, of 12.1i meV at Γ. The crystal may distort, or be held by its atoms' own motion, or the functional may be wrong. In that phonon, Ni has 100% of the atoms' mean square displacement. That displacement is 100% in the plane of a and b. Of the mean square motion between Ni and its nearest neighbours (Si and Ni), 10% is along the bonds and the rest across them. The run stops at the first plainly imaginary phonon, so any that it hadn't reached may be more so."]}, "run_times": {"this_property": ["r²SCAN single point, 2 runs (13 atoms): 5 s (75 k-points) and 13 s (700 k-points) on 4 vCPUs.", "r²SCAN relaxation (13 atoms, 320 k-points, 2 steps): 14 s on 16 vCPUs (Intel Xeon).", "r²SCAN DFPT electron–phonon coupling with its ground state, Boltzmann resistivity and Eliashberg equations, stopped early after an imaginary phonon (13 atoms, 144 k-points, 18-point q-mesh): 3.3 min on 60 vCPUs (AMD EPYC).", "Together these used 3.4 vCPU-hours."]}}